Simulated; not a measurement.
{"material": "amorphous SiO₂/largely crystalline HfO₂ with an oxide layer of 50% Nb and 50% Tm", "family": "dipole layers between amorphous silica and largely crystalline hafnia", "design": {"dopant": "Tm", "codopant": "Nb", "share": 50}, "added_cations_1e14_per_cm2": {"Nb": 3.63, "Tm": 3.63}, "method": "Learned potentials made this structure. NEP89 quenched the two films, and PET-MAD relaxed them, and then, with every mass set to 25 u, melted the middle of the stack at 5000 K, held it at 3200 K for 4.5 ps, cooled it to 1400 K in 9 ps and then to 100 K, and relaxed it. r²SCAN in our DFT code at 500 eV (PAW, Γ point, dipole correction) then relaxed it for up to 12 steps, towards 0.12 eV/Å. Atoms tagged 0 stayed where the potentials put them, and those tagged 2 moved as one body. The undoped stacks' and crystalline oxides' values were calculated beforehand in our DFT code, with the same PAW files. A threshold shift is the vacuum step of a blank, which is the same stack with a layer of HfO₂, less this stack's. The learned potential is poor for open 4f shells, so it melted Lu in place of Tm, and only the DFT relaxation tells the two apart. There Tm is trivalent, with its 4f electrons held in the core, so their levels are left out of the gap.", "check_against_measurements": "This method missed its check: for six elements, differences between mean shifts were 0.32 V off, where 0.25 was allowed and predicting no change gives 0.44. That supports a large change's direction, and not its size. The other quantities are unchecked. No measured shift was compared for Nb. No measured shift was compared for Tm.", "limits": "There is no silicon channel, gate metal or fixed charge, and the layer was put at the interface by hand. The potentials have no explicit long-range electrostatics. PET-MAD's energies favour large dipoles more than r²SCAN's do, so it probably exaggerates differences between layers. The slab's free faces can set its gap. The melt's height is fixed by an assumed volume for each oxide, which the added thickness mostly repeats.", "note": "This is one small glass. Its step scatters from glass to glass by 0.6 to 1.2 V, depending on the layer, so only the mean of many is a prediction. A state's shares are as our DFT code divides it among the atoms, and another division would give other shares.", "caution": "Some of these results are doubtful; see the notes after them.", "zero_of_the_shifts": "The blank only adds HfO₂ to HfO₂, which should shift nothing, yet its vacuum step lies 0.26 ± 0.05 V from that of the stack with no layer, for an unknown cause. So the zero of these shifts is unsure by about that much, and those from the blank were mostly more negative than the measured ones. This layer's mean shift is negative from the blank and positive from the stack with no layer, so the calculation doesn't show which way it moves a threshold.", "threshold_shift_of_all_cells_V": {"mean": -0.153, "standard_error": 0.073, "cells": 128, "mean_from_the_stack_with_no_layer": 0.112}, "r2SCAN": {"vacuum_step_hafnia_less_silica_eV": -2.54, "slab_gap_eV": 3.043, "highest_filled_state_shares": {"O": 0.95, "Si": 0.03, "Hf": 0.0, "Tm": 0.01, "Nb": 0.0}, "lowest_empty_state_shares": {"O": 0.33, "Si": 0.0, "Hf": 0.14, "Tm": 0.0, "Nb": 0.53}, "threshold_shift_V": 1.122, "largest_force_left_eV_per_angstrom": 0.089, "dopants": {"Nb": {"effective_coordination_number": 4.18, "oxygen_bond_angstrom": 1.9, "share_of_its_oxygens_on_Si": 0.37, "share_of_its_oxygens_on_Hf": 0.63}, "Tm": {"effective_coordination_number": 4.98, "oxygen_bond_angstrom": 2.191, "share_of_its_oxygens_on_Si": 0.72, "share_of_its_oxygens_on_Hf": 0.33}}, "Si_O_Si_bridges": 38, "oxygens_on_one_Si": 20, "O_O_bonds": 0}, "structure_from_the_learned_potentials": {"cell_angstrom": [10.5, 10.5, 30.0], "elements": "O O O O O O Si O O O O O Si Si O O Si O O Si O O Si Si O O O Si O Si Si O O O O O Si O O O Si O O Si Si Si O Si Si Si Si Si O O Si Si O O O O O Si O O Si O O O O O O O Hf O Hf Hf O Hf Hf Hf O Hf O O O O O O O Hf Hf O Hf Hf O O O O Hf O O O Hf O O O O Hf O O O O O Hf O O O Hf Hf Hf O Hf O O O Hf Hf O O O O O O O O O O Hf Hf O O O Hf O Tm Tm O Nb Nb O O O O O O O O O O O Tm O Tm Nb O O O Nb", "tags": "110111010000111101000011111101010110011010100010111110011111100110000001211121212222122121212111212211212112111221112111122221221122122221211122111111111111111111111111", "positions_angstrom": [[8.106, 4.826, 13.236], [4.702, 1.756, 13.783], [5.738, 10.232, 6.548], [1.61, 9.862, 10.115], [2.214, 5.616, 12.67], [3.607, 0.775, 11.295], [6.43, 6.566, 7.776], [9.709, 6.121, 11.719], [1.25, 0.537, 7.661], [0.655, 1.933, 5.54], [3.642, 8.702, 6.986], [6.142, 5.999, 9.298], [7.747, 3.264, 13.182], [4.966, 6.55, 10.285], [10.05, 1.376, 9.362], [4.436, 7.44, 13.951], [0.728, 7.141, 8.177], [5.095, 2.302, 9.934], [9.621, 7.134, 5.63], [8.644, 1.46, 8.515], [10.139, 5.967, 7.934], [3.02, 0.403, 5.868], [3.582, 4.706, 12.477], [1.772, 0.837, 14.972], [6.327, 3.182, 17.093], [8.478, 10.238, 13.558], [9.044, 8.388, 10.489], [8.852, 6.232, 13.108], [0.461, 9.756, 5.435], [4.794, 8.312, 12.642], [0.999, 1.764, 8.697], [4.291, 5.36, 11.151], [2.16, 6.698, 7.524], [0.847, 7.148, 9.781], [6.83, 2.974, 11.887], [4.944, 6.432, 7.061], [1.363, 0.512, 6.044], [7.675, 2.456, 9.378], [3.079, 3.166, 12.183], [7.773, 0.113, 8.289], [3.794, 1.352, 9.72], [8.379, 9.39, 6.118], [5.873, 9.401, 13.111], [7.14, 9.61, 7.175], [4.124, 10.233, 6.925], [3.674, 7.267, 7.696], [2.404, 0.754, 13.441], [10.28, 2.947, 6.525], [10.237, 7.45, 10.914], [7.704, 3.159, 16.183], [9.684, 0.804, 13.443], [6.615, 2.032, 10.54], [10.015, 6.335, 14.338], [0.056, 8.493, 7.581], [9.87, 8.713, 6.128], [3.582, 1.698, 12.678], [7.556, 9.667, 16.906], [0.668, 8.082, 12.144], [8.311, 1.671, 16.4], [7.952, 7.547, 13.208], [9.777, 0.196, 17.921], [9.252, 5.818, 6.578], [8.962, 2.128, 7.063], [5.626, 7.595, 11.372], [8.245, 0.472, 17.468], [9.746, 4.379, 5.934], [3.961, 7.389, 9.292], [6.796, 8.162, 7.839], [7.65, 5.815, 6.983], [4.055, 0.388, 8.419], [0.745, 3.134, 7.841], [2.35, 2.074, 9.526], [5.187, 6.757, 23.035], [8.604, 4.353, 20.222], [3.591, 8.217, 15.594], [0.002, 0.555, 19.83], [5.187, 2.873, 24.508], [7.062, 10.163, 20.441], [3.437, 4.169, 24.138], [2.033, 2.802, 17.632], [1.687, 2.874, 24.51], [6.938, 9.42, 24.136], [10.437, 0.39, 22.75], [6.937, 2.919, 22.554], [4.519, 6.872, 16.94], [5.19, 8.125, 24.506], [5.187, 0.065, 24.56], [3.648, 3.979, 17.048], [3.435, 2.918, 22.553], [2.775, 5.763, 17.348], [3.437, 9.419, 24.136], [6.959, 6.275, 18.505], [6.935, 4.169, 24.138], [10.178, 7.747, 20.28], [5.323, 1.094, 20.66], [10.004, 6.819, 18.635], [3.437, 0.391, 22.746], [8.993, 9.606, 20.419], [8.685, 6.755, 23.036], [10.441, 8.17, 22.55], [1.377, 4.31, 20.851], [0.818, 9.192, 19.368], [10.438, 9.417, 24.137], [1.582, 7.096, 20.967], [3.438, 5.642, 22.749], [3.645, 9.267, 19.595], [5.499, 4.04, 20.128], [1.687, 6.755, 23.034], [1.178, 4.564, 17.513], [3.414, 8.791, 11.981], [7.49, 7.264, 16.077], [8.688, 8.124, 24.507], [8.687, 0.066, 24.565], [6.963, 5.632, 20.279], [3.185, 2.847, 19.445], [2.298, 2.187, 15.696], [10.438, 2.917, 22.556], [5.727, 2.399, 18.875], [3.314, 0.67, 19.701], [3.391, 4.297, 20.691], [0.164, 0.816, 14.786], [5.188, 1.506, 23.035], [3.438, 8.168, 22.551], [1.687, 5.315, 24.561], [5.187, 5.315, 24.563], [6.239, 7.914, 17.474], [1.687, 1.505, 23.038], [8.688, 2.874, 24.511], [1.975, 8.479, 14.165], [5.174, 6.658, 20.969], [8.684, 5.315, 24.564], [6.936, 5.641, 22.748], [1.67, 1.097, 20.935], [6.941, 8.17, 22.55], [1.687, 8.124, 24.505], [6.94, 0.393, 22.748], [1.688, 0.065, 24.563], [3.436, 7.589, 20.435], [10.436, 4.169, 24.14], [2.259, 7.928, 17.42], [7.358, 1.012, 18.823], [8.503, 6.824, 20.987], [8.689, 1.507, 23.039], [10.435, 5.642, 22.75], [4.747, 3.234, 15.259], [9.263, 6.328, 16.73], [1.76, 0.75, 18.307], [1.744, 9.762, 11.809], [0.992, 9.316, 17.369], [0.186, 2.579, 19.054], [6.33, 8.851, 19.335], [2.232, 6.256, 15.397], [5.269, 9.12, 16.001], [8.706, 4.336, 16.41], [6.981, 3.099, 14.668], [4.423, 4.651, 13.832], [10.283, 8.466, 16.388], [9.121, 1.707, 20.91], [6.83, 0.51, 10.922], [0.134, 0.347, 12.222], [7.573, 9.267, 11.67], [2.245, 10.095, 15.951], [7.194, 8.986, 14.775], [1.348, 6.803, 13.826], [9.054, 2.307, 13.253], [4.43, 1.229, 18.078], [3.265, 5.834, 19.362], [10.161, 3.478, 20.585]]}, "structure_after_r2SCAN": {"cell_angstrom": [10.5, 10.5, 30.0], "elements": "O O O O O O Si O O O O O Si Si O O Si O O Si O O Si Si O O O Si O Si Si O O O O O Si O O O Si O O Si Si Si O Si Si Si Si Si O O Si Si O O O O O Si O O Si O O O O O O O Hf O Hf Hf O Hf Hf Hf O Hf O O O O O O O Hf Hf O Hf Hf O O O O Hf O O O Hf O O O O Hf O O O O O Hf O O O Hf Hf Hf O Hf O O O Hf Hf O O O O O O O O O O Hf Hf O O O Hf O Tm Tm O Nb Nb O O O O O O O O O O O Tm O Tm Nb O O O Nb", "tags": "110111010000111101000011111101010110011010100010111110011111100110000001211121212222122121212111212211212112111221112111122221221122122221211122111111111111111111111111", "positions_angstrom": [[8.078, 4.866, 13.189], [4.713, 1.767, 13.72], [5.738, 10.232, 6.548], [1.598, 9.881, 10.063], [2.191, 5.635, 12.634], [3.619, 0.793, 11.253], [6.43, 6.566, 7.776], [9.734, 6.139, 11.703], [1.25, 0.537, 7.661], [0.655, 1.933, 5.54], [3.642, 8.702, 6.986], [6.142, 5.999, 9.298], [7.718, 3.305, 13.117], [4.968, 6.554, 10.273], [10.049, 1.372, 9.361], [4.43, 7.474, 13.903], [0.728, 7.141, 8.177], [5.084, 2.357, 9.882], [9.621, 7.134, 5.63], [8.644, 1.46, 8.515], [10.139, 5.967, 7.934], [3.02, 0.403, 5.868], [3.56, 4.723, 12.459], [1.749, 0.902, 14.902], [6.298, 3.237, 17.028], [8.476, 10.286, 13.48], [9.042, 8.378, 10.424], [8.835, 6.263, 13.06], [0.461, 9.756, 5.435], [4.784, 8.346, 12.594], [0.999, 1.764, 8.697], [4.303, 5.375, 11.157], [2.16, 6.698, 7.524], [0.868, 7.147, 9.777], [6.792, 3.029, 11.832], [4.944, 6.432, 7.061], [1.363, 0.512, 6.044], [7.683, 2.484, 9.351], [3.074, 3.184, 12.14], [7.773, 0.113, 8.289], [3.803, 1.381, 9.687], [8.379, 9.39, 6.118], [5.863, 9.441, 13.047], [7.14, 9.61, 7.175], [4.124, 10.233, 6.925], [3.674, 7.267, 7.696], [2.402, 0.794, 13.393], [10.28, 2.947, 6.525], [10.239, 7.464, 10.878], [7.665, 3.214, 16.104], [9.672, 0.86, 13.364], [6.597, 2.081, 10.491], [9.988, 6.382, 14.297], [0.056, 8.493, 7.581], [9.87, 8.713, 6.128], [3.587, 1.718, 12.624], [7.503, 9.734, 16.838], [0.652, 8.13, 12.106], [8.284, 1.735, 16.329], [7.941, 7.581, 13.145], [9.715, 0.247, 17.848], [9.252, 5.818, 6.578], [8.962, 2.128, 7.063], [5.628, 7.619, 11.34], [8.184, 0.54, 17.396], [9.746, 4.379, 5.934], [3.961, 7.389, 9.292], [6.796, 8.162, 7.839], [7.65, 5.815, 6.983], [4.055, 0.388, 8.419], [0.745, 3.134, 7.841], [2.352, 2.087, 9.512], [5.093, 6.841, 22.948], [8.501, 4.419, 20.127], [3.566, 8.279, 15.519], [-0.069, 0.632, 19.74], [5.092, 2.957, 24.421], [6.983, 10.252, 20.354], [3.343, 4.253, 24.051], [1.962, 2.882, 17.548], [1.593, 2.958, 24.424], [6.844, 9.504, 24.049], [10.343, 0.474, 22.663], [6.843, 3.003, 22.467], [4.473, 6.952, 16.88], [5.095, 8.209, 24.419], [5.093, 0.149, 24.473], [3.616, 4.03, 17.027], [3.341, 3.002, 22.466], [2.75, 5.822, 17.25], [3.343, 9.503, 24.049], [6.811, 6.321, 18.457], [6.841, 4.253, 24.051], [10.09, 7.842, 20.194], [5.242, 1.172, 20.588], [9.928, 6.939, 18.543], [3.343, 0.475, 22.66], [8.914, 9.693, 20.342], [8.591, 6.839, 22.949], [10.346, 8.254, 22.463], [1.286, 4.371, 20.776], [0.763, 9.281, 19.318], [10.343, 9.501, 24.05], [1.489, 7.176, 20.887], [3.344, 5.726, 22.662], [3.586, 9.353, 19.528], [5.408, 4.11, 20.069], [1.592, 6.839, 22.947], [1.123, 4.648, 17.401], [3.404, 8.813, 11.927], [7.496, 7.313, 16.043], [8.593, 8.208, 24.42], [8.592, 0.15, 24.478], [6.86, 5.709, 20.219], [3.095, 2.919, 19.375], [2.29, 2.253, 15.618], [10.344, 3.001, 22.469], [5.648, 2.49, 18.79], [3.24, 0.752, 19.627], [3.306, 4.38, 20.603], [0.143, 0.9, 14.716], [5.094, 1.59, 22.949], [3.344, 8.252, 22.464], [1.593, 5.399, 24.474], [5.092, 5.399, 24.476], [6.21, 7.974, 17.398], [1.593, 1.589, 22.951], [8.594, 2.958, 24.424], [1.969, 8.533, 14.11], [5.067, 6.734, 20.894], [8.589, 5.399, 24.477], [6.842, 5.725, 22.662], [1.585, 1.182, 20.858], [6.846, 8.254, 22.464], [1.592, 8.208, 24.418], [6.845, 0.477, 22.661], [1.594, 0.149, 24.477], [3.335, 7.664, 20.328], [10.342, 4.253, 24.053], [2.2, 7.988, 17.389], [7.291, 1.09, 18.738], [8.419, 6.9, 20.907], [8.595, 1.591, 22.952], [10.341, 5.726, 22.663], [4.703, 3.212, 15.234], [9.32, 6.378, 16.584], [1.692, 0.83, 18.236], [1.744, 9.806, 11.751], [0.946, 9.374, 17.295], [0.108, 2.664, 18.952], [6.278, 8.926, 19.267], [2.186, 6.327, 15.33], [5.245, 9.173, 15.916], [8.662, 4.395, 16.331], [6.95, 3.133, 14.598], [4.362, 4.658, 13.836], [10.265, 8.552, 16.259], [9.049, 1.794, 20.827], [6.79, 0.559, 10.877], [0.143, 0.403, 12.16], [7.542, 9.286, 11.574], [2.205, 10.17, 15.898], [7.194, 9.023, 14.703], [1.321, 6.871, 13.731], [9.034, 2.357, 13.17], [4.364, 1.312, 18.005], [3.17, 5.903, 19.282], [10.07, 3.554, 20.482]]}, "notes_on_the_results": {"known_limit": "Where our DFT code holds a lanthanide's 4f shell in the core, it uses pslibrary's PAW files with an added f projector. That projector was set by agreement with VASP, so a repeat in VASP isn't wholly independent. "}, "run_times": ["melt and quench of 2 cells with the learned potential PET-MAD, 64 runs (168 atoms): 2,195 to 6,364 s each on 4 vCPUs (AMD EPYC, Intel Xeon).", "r²SCAN relaxation in our DFT code, 128 runs (168 atoms): 156 to 834 s each on 16 vCPUs (AMD EPYC, Intel Xeon).", "HSE06 single point in our DFT code, 4 runs (168 atoms): 662 to 961 s each on 16 vCPUs (AMD EPYC)."]}